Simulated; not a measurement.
{"material": "amorphous Si₁₀Se₉₀", "nominal_atomic_percent": {"Se": 90.0, "Si": 10.0}, "how_its_cells_were_made": "A learned potential (a NEP) cooled 6 melts of about 100 atoms (starting temperature 1200 K) at 0.7 K/ps, under 0.3 GPa, and another, PET-MAD, annealed them. VASP, in r²SCAN+rVV10 without spin, then relaxed each glass's atoms and volume at 0 K. The melts were cooled under a load, which was chosen to bring six trial glasses near their measured densities. So fast a quench leaves more disorder than a real glass has, and the composition may really crystallise or unmix.", "cell": "Number 1 of 6. One cell's values scatter about the glass's.", "atoms_in_the_cell": {"Se": 90, "Si": 10}, "structure": {"method": "A learned potential's quench, last relaxed in r²SCAN+rVV10 by our DFT code.", "cubic_cell_side_angstrom": 14.704, "positions_angstrom": {"Se": [[8.74, 12.84, 10.88], [10.57, 12.42, 5.41], [0.62, 3.01, 5.58], [6.51, 14.11, 13.79], [3.3, 12.8, 0.67], [8.03, 4.9, 0.96], [14.39, 13.32, 10.59], [5.72, 0.61, 9.7], [2.07, 10.79, 8.82], [10.14, 4.42, 14.68], [3.27, 3.23, 9.72], [5.14, 6.54, 1.38], [2.83, 12.92, 4.37], [9.36, 9.8, 13.21], [2.57, 3.58, 0.78], [6.26, 0.42, 6.64], [14.03, 11.74, 6.78], [6.18, 11.75, 2.9], [4.17, 6.71, 9.24], [5.03, 8.15, 12.66], [2.4, 6.74, 10.8], [11.5, 6.79, 12.6], [14.49, 2.12, 9.01], [12.66, 8.71, 12.14], [9.35, 10.3, 2.69], [0.44, 5.89, 0.12], [13.85, 9.16, 14.15], [8.19, 12.63, 8.6], [8.74, 4.3, 6.81], [0.78, 2.92, 12.54], [13.98, 4.6, 13.27], [11.7, 5.23, 1.67], [14.45, 11.66, 12.29], [6.26, 9.41, 6.87], [4.1, 10.66, 14.67], [14.25, 2.6, 2.25], [1.72, 12.43, 2.32], [11.66, 3.07, 11.21], [6.49, 4.0, 6.33], [6.92, 0.07, 4.37], [11.06, 1.43, 14.12], [7.95, 9.46, 11.14], [8.29, 2.06, 11.87], [11.42, 9.42, 1.96], [9.77, 7.31, 8.95], [3.33, 12.79, 11.55], [9.08, 5.09, 9.02], [10.25, 6.49, 3.0], [0.56, 5.65, 9.81], [8.29, 13.85, 0.71], [8.45, 8.76, 4.22], [9.15, 1.22, 0.99], [6.64, 2.7, 10.37], [5.08, 11.44, 6.58], [14.43, 12.95, 14.27], [2.93, 0.34, 12.19], [8.51, 9.71, 6.39], [0.25, 9.59, 9.74], [11.37, 10.88, 8.92], [4.24, 6.32, 13.74], [3.26, 1.45, 1.47], [6.94, 12.33, 12.37], [13.38, 14.45, 4.34], [3.32, 7.72, 7.32], [0.74, 7.68, 3.3], [13.24, 10.69, 2.76], [1.11, 7.93, 13.88], [8.36, 0.08, 7.65], [9.61, 7.69, 13.91], [11.86, 2.99, 5.37], [12.92, 8.07, 6.96], [13.86, 5.96, 3.83], [12.12, 7.18, 9.04], [10.1, 1.5, 4.73], [2.62, 4.79, 2.82], [6.64, 8.28, 1.22], [3.82, 9.26, 3.57], [2.42, 14.51, 8.43], [6.38, 2.2, 3.44], [3.48, 5.91, 5.82], [11.13, 14.02, 13.19], [12.66, 3.62, 9.19], [8.61, 4.76, 3.22], [12.17, 12.7, 0.13], [5.67, 5.86, 5.03], [5.6, 1.61, 1.33], [11.86, 14.61, 7.8], [10.09, 1.43, 10.51], [14.44, 9.47, 4.4], [7.05, 7.42, 11.5]], "Si": [[3.51, 1.01, 10.08], [1.07, 3.48, 10.32], [13.66, 1.99, 4.38], [11.41, 14.53, 5.54], [0.56, 4.15, 3.59], [1.78, 12.84, 9.88], [13.36, 10.01, 8.1], [5.19, 9.98, 1.87], [4.46, 11.31, 4.38], [11.88, 12.38, 7.29]]}}, "density": {"method": "The volume that VASP's r²SCAN+rVV10 gave after the learned potential's quench.", "known_error": "It was about 4% under the measured density in 32 chalcogenide glasses and films.", "g_per_cm3": 3.86}, "thermal_conductivity": {"method": "Calculated by the harmonic theory of Allen and Feldman, in r²SCAN+rVV10 without spin, by our plane-wave PAW DFT code. That relaxed the cell's atoms again at its volume, to 0.003 eV/Å, and found its force constants by perturbation theory, at 300 eV and Γ. They were interpolated to 4×4×4 wavevectors, with the long-ranged forces of the Born charges. A mode's diffusivity sums its couplings to the others by the heat flux, and we gave that sum's delta function a Gaussian's standard deviation of 0.38 meV, which is four spacings of the lower half of the modes. The modes have Bose–Einstein statistics, and the structure is frozen at every temperature. Anharmonicity, the long free paths of sound waves, any electrons' heat and a film's interfaces are left out.", "known_error": "It usually reads low, and it failed its check on changes. For about 35 chalcogenide glasses and films at room temperature, it gave a median of about 0.75 of the measured value, and 0.6 to 1.15 for eight in ten. Most bulk selenides read about 0.7, as did Ge₂Sb₂Te₅, the best-measured film, while one laboratory's films and two Te-rich glasses mostly read high. It followed the changes among bulk Ge–Ga–Se glasses, but among like tellurides it did worse than assuming none. Other temperatures are unchecked, and many such glasses soften or crystallise below 600 K.", "at_300_k_w_per_m_k": 0.122, "along_x_y_and_z_at_300_k_w_per_m_k": [0.143, 0.124, 0.0984], "by_temperature_w_per_m_k": {"100 K": 0.112, "150 K": 0.118, "200 K": 0.12, "250 K": 0.121, "300 K": 0.122, "400 K": 0.123, "500 K": 0.123, "600 K": 0.123}}, "dielectric_response": {"method": "Perturbation theory in r²SCAN+rVV10 by our DFT code, on one shifted k-point, with the ions' part from the harmonic modes at Γ. One soft mode can dominate that part in a cell.", "known_error": "These weren't checked against measurements, and defect levels in a quenched cell's gap can inflate them. In 99 chalcogenide cells the electronic constant was a median 6% above that of a method in VASP, and the static one 9%.", "electronic_dielectric_constant": 6.13, "static_dielectric_constant": 7.39, "mean_born_charges_e": {"Se": -0.25, "Si": 2.24}}, "run_times": ["r²SCAN+rVV10 relaxation, perturbation theory with a field and Allen–Feldman sums in our DFT code (100 atoms): 1,276 s on 16 vCPUs (AMD EPYC)."]}